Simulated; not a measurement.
{"material": "amorphous Si₉₄Al₆ oxynitride with 13% N", "nominal_atomic_percent": {"Al": 2.11, "N": 8.44, "O": 56.47, "Si": 32.99}, "how_its_cells_were_made": "The learned potential PET-MAD-S 1.6 cooled 6 melts of about 98 atoms (starting temperature 4100 to 4500 K) at 91 to 99 K/ps, with its pressure corrected to DFT's, to 45% of their starting temperature, and then to 300 K in a few ps. VASP, in r²SCAN+rVV10 without spin, then relaxed each glass's atoms and volume at 0 K. Springs kept the hot anions from pairing. So fast a quench leaves more disorder than a real glass has, and the composition may really crystallise or unmix.", "cell": "Number 1 of 6. One cell's values scatter about the glass's.", "atoms_in_the_cell": {"Al": 2, "N": 8, "O": 55, "Si": 32}, "structure": {"method": "A learned potential's quench, last relaxed in r²SCAN+rVV10 by our DFT code.", "cubic_cell_side_angstrom": 11.211, "positions_angstrom": {"Al": [[2.65, 7.59, 1.06], [5.46, 8.99, 10.85]], "N": [[9.8, 4.09, 4.28], [0.27, 1.98, 3.54], [0.41, 4.66, 6.12], [11.13, 2.4, 6.75], [9.22, 0.2, 4.51], [5.08, 0.69, 1.55], [0.16, 9.54, 9.19], [1.67, 9.91, 6.87]], "O": [[7.19, 6.15, 10.68], [7.19, 3.51, 9.08], [9.58, 4.62, 9.23], [11.09, 10.66, 2.58], [4.26, 9.71, 4.45], [10.01, 6.51, 5.57], [8.44, 6.42, 3.56], [5.3, 1.82, 10.05], [6.96, 6.51, 5.78], [6.86, 2.21, 3.02], [2.86, 10.89, 2.73], [1.82, 8.99, 1.74], [8.18, 8.81, 4.65], [10.37, 6.95, 10.32], [6.09, 7.63, 3.68], [7.12, 10.71, 3.02], [4.34, 5.73, 6.62], [1.8, 8.96, 4.24], [11.15, 6.3, 3.24], [3.15, 5.99, 9.01], [1.65, 7.71, 10.49], [11.06, 6.54, 7.98], [2.54, 10.96, 9.13], [0.39, 1.14, 9.17], [8.83, 3.9, 6.86], [7.53, 4.22, 1.27], [2.25, 2.61, 5.39], [3.11, 1.18, 0.35], [10.24, 11.11, 7.36], [5.43, 4.25, 10.97], [6.56, 10.55, 5.54], [6.05, 8.72, 1.23], [5.6, 6.12, 1.61], [11.17, 4.2, 1.82], [1.98, 6.08, 1.52], [7.48, 1.36, 0.88], [4.81, 10.51, 10.45], [6.64, 8.54, 9.69], [4.75, 3.88, 8.48], [10.86, 8.87, 6.19], [0.97, 10.99, 0.17], [3.36, 8.56, 8.49], [8.51, 6.97, 8.55], [5.26, 8.28, 6.39], [6.02, 6.48, 8.28], [10.8, 8.89, 0.57], [3.03, 2.19, 2.87], [3.99, 7.76, 10.94], [1.76, 4.32, 3.53], [9.22, 2.01, 8.63], [1.5, 7.14, 6.04], [4.31, 10.56, 7.01], [2.44, 3.93, 7.62], [3.84, 8.06, 2.47], [9.36, 2.45, 2.08]], "Si": [[5.64, 6.75, 6.72], [1.86, 2.72, 3.82], [4.65, 0.75, 11.07], [3.04, 10.05, 7.87], [7.85, 10.41, 4.47], [7.47, 7.36, 4.48], [0.98, 5.29, 2.47], [0.57, 9.93, 1.33], [6.44, 5.22, 0.56], [0.05, 8.28, 10.36], [5.68, 3.33, 9.65], [5.48, 7.63, 2.22], [5.15, 9.8, 5.82], [7.1, 7.07, 9.33], [10.54, 1.37, 7.96], [3.05, 7.47, 9.6], [3.69, 4.92, 7.89], [8.66, 3.51, 8.45], [3.47, 0.95, 1.95], [9.84, 5.84, 4.1], [6.61, 0.78, 2.2], [10.45, 3.24, 2.93], [9.85, 6.2, 9.0], [1.25, 8.71, 5.72], [10.19, 3.69, 5.96], [10.51, 0.53, 3.62], [1.38, 3.35, 6.55], [1.04, 11.0, 9.78], [7.8, 2.71, 1.77], [0.01, 9.84, 7.47], [0.18, 6.27, 6.42], [3.09, 9.4, 3.34]]}}, "density": {"method": "The volume that VASP's r²SCAN+rVV10 gave after the learned potential's quench.", "known_error": "It was 4% from the measured density (root mean square) in 45 oxide glasses and dense films.", "g_per_cm3": 2.29}, "thermal_conductivity": {"method": "Calculated by the harmonic theory of Allen and Feldman, in r²SCAN+rVV10 without spin, by our plane-wave PAW DFT code. That relaxed the cell's atoms again at its volume, to 0.003 eV/Å, and found its force constants by perturbation theory, at 500 eV and Γ. They were interpolated to 4×4×4 wavevectors, with the long-ranged forces of the Born charges. A mode's diffusivity sums its couplings to the others by the heat flux, and we gave that sum's delta function a Gaussian's standard deviation of 1.6 meV, which is four spacings of the lower half of the modes. The modes have Bose–Einstein statistics, and the structure is frozen at every temperature. Anharmonicity, the long free paths of sound waves, any electrons' heat and a film's interfaces are left out.", "known_error": "It usually reads low, and it failed its check on films. For about 55 bulk oxide glasses at room temperature, it gave a median 0.8 of the measured value, and 0.65 to 1.1 for eight in ten. About a quarter of those were measured as diffusivities, which we multiplied by our own heat capacities. For 19 oxide and nitride films the median was 0.8 too, but that range was 0.5 to 1.6, and it predicted the changes between one laboratory's films no better than assuming none. In–Zn and In–Ga–Zn oxides read 0.45 to 0.75, and no oxide of Hf or Zr could be checked. Other temperatures are nearly unchecked, and the cold values can be much lower still, as Si₃N₄'s was at 100 K.", "at_300_k_w_per_m_k": 0.901, "along_x_y_and_z_at_300_k_w_per_m_k": [0.838, 0.965, 0.9], "by_temperature_w_per_m_k": {"100 K": 0.418, "150 K": 0.602, "200 K": 0.733, "250 K": 0.829, "300 K": 0.901, "400 K": 1.0, "500 K": 1.06, "600 K": 1.1}}, "dielectric_response": {"method": "Perturbation theory in r²SCAN+rVV10 by our DFT code, on a shifted 2×2×2 mesh, with the ions' part from the harmonic modes at Γ. One soft mode can dominate that part in a cell.", "known_error": "These weren't themselves checked against measurements. In 356 oxide cells both constants were a median 2% above those of a method in VASP, whose static constant erred by about 25% against measured oxides. That one was 1.6 to 1.8 times too high for five of nine films with much La or Zr, and only 0.4 to 0.6 of the four highest measured constants, those of Nb₂O₅, SrTa₂O₆, LaLuO₃ and a bismuth borate.", "electronic_dielectric_constant": 2.31, "static_dielectric_constant": 4.48, "mean_born_charges_e": {"Al": 2.7, "N": -1.9, "O": -1.64, "Si": 3.12}}, "run_times": ["r²SCAN+rVV10 relaxation, perturbation theory with a field and Allen–Feldman sums in our DFT code (97 atoms): 366 s on 16 vCPUs (AMD EPYC)."]}